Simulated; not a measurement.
{"formula": "NbCrSi4", "space_group": "C2/m", "property": "relaxed structure and formation energy", "method": {"name": "r²SCAN", "program": "dft", "known_error": "On alloys and other crystals with few anions or none in our tests, it missed measured formation enthalpies by 0.05 eV per atom and volumes by 1.5% on average. Its competing phases and elements may have used any of our builds. Put on one zero, their energies agreed within 0.13 meV per atom in nine of ten, but about one magnetic run in fifty ended in another state."}, "notes": ["A learned potential took the relaxation's first steps, and DFT finished it. No distortion of lower symmetry was looked for, except any that an order of spins or orbitals brings, so the crystal may be unstable against one.", "The hull is built from a list of measured and predicted phases of these elements, in the same method. Most of those were relaxed by a learned potential and then loosely by DFT, which in a few left the potential's cell as it was.", "In our tests the cohesive energies of 22 transition metals missed by 0.4 eV per atom on average, and a compound carries its elements' errors in proportion.", "The states at the Fermi level are averaged over about 0.1 eV.", "A label such as Si1 counts that element's sites, in the structure's order.", "The formation energy is relative to bcc Nb, antiferromagnetic bcc Cr and diamond Si.", "Our list of phases has no other structure of this formula, so none was compared.", "r²SCAN puts the magnetic metals Cr, Fe and Co too low in energy beside many of their compounds, so one that has been made can seem unstable, most of all where that element is among its competing phases. In our tests, the formation energies of CoSb, Co₂P, Zr₂Co, HfCo₂, FeGe, FeSi and Cr₃Si lay about 0.1 to 0.2 eV per atom above measured ones, but those of Pt's alloys with Cr or Fe (CrPt₃, FePt, FePt₃ and Fe₃Pt) lay about as far below."], "values": {"formation_energy_eV_per_atom": -0.288, "energy_above_hull_meV_per_atom": 113, "cohesive_energy_eV_per_atom": 5.05, "band_gap_eV": 0.0, "states_at_fermi_level_per_eV_per_atom": 0.33, "unenhanced_sommerfeld_coefficient_mJ_per_K2_per_mol_of_atoms": 0.78, "density_g_per_cm3": 5.4, "volume_Å3_per_atom": 13.18, "magnetic_order": "none", "dimensions_of_bonding": 3, "is_polar": false, "nearest_neighbours_Å": {"Cr–Si": 2.52, "Si–Si": 2.53, "Nb–Si": 2.65}, "neighbours": {"Nb": "10 Si at 2.65 Å, 2 Nb at 3.15 Å and 2 Cr at 3.20 Å", "Cr": "10 Si (4 at 2.52, 4 at 2.53 and 2 at 2.64 Å), 2 Cr at 3.15 Å and 2 Nb at 3.20 Å", "Si1": "5 Si (2 at 2.53, 1 at 2.56 and 2 at 2.60 Å), 3 Cr (2 at 2.53 and 1 at 2.64 Å) and 2 Nb at 2.65 Å", "Si2": "2 Cr at 2.52 Å, 5 Si (1 at 2.56, 2 at 2.60 and 2 at 2.78 Å) and 3 Nb at 2.65 Å"}, "lowest_mixture_of_other_formulas": [{"formula": "CrSi2", "space_group": "I4/mmm", "share_of_atoms": 0.5, "formation_energy_eV_per_atom": -0.267, "structure_is_from": "the Materials Project"}, {"formula": "NbSi2", "space_group": "P6_422", "share_of_atoms": 0.5, "formation_energy_eV_per_atom": -0.535, "structure_is_from": "the Materials Project"}], "energy_above_that_mixture_meV_per_atom": 113}, "structure": {"cell": {"a": 8.457, "b": 3.145, "c": 6.406, "beta": 111.85}, "sites": [["Nb", "2a", 0, 0, 0], ["Cr", "2c", 0, 0, 0.5], ["Si", "4i", 0.336, 0, 0.655], ["Si", "4i", 0.3372, 0, 0.1869]], "relaxed_in": "r²SCAN", "before_relaxation": {"source": "a calculated one from the Alexandria database", "space_group": "C2/m", "cell": {"a": 8.517, "b": 3.178, "c": 6.425, "beta": 111.79}, "sites": [["Nb", "2a", 0, 0, 0], ["Cr", "2c", 0, 0, 0.5], ["Si", "4i", 0.3358, 0, 0.6557], ["Si", "4i", 0.3365, 0, 0.1851]]}}, "notes_on_the_results": {"notes": ["The CrSi₂ in the mixture lies 21 meV per atom below a measured form, which is in space group P6_422 (COD 1532201).", "No lower state came from starting with parallel or opposed spins."]}, "run_times": {"relaxation_and_ground_state": ["The learned potential PET-OMat, first guess at the structure, which DFT may not use (6 atoms): 10 s on 4 vCPUs (AMD EPYC).", "r²SCAN single point, 11 runs (6 atoms): from 9 s (480 k-points, light settings) to 22 s (484 k-points, spin-polarised, light settings) on 4 vCPUs (Intel Xeon), summing to 2.8 min.", "r²SCAN single point, 7 runs (spin-polarised, light settings): from 9 s (12 atoms, 240 k-points) to 42 s (24 atoms, 120 k-points) on 16 vCPUs (Intel Xeon), summing to 2.3 min.", "r²SCAN relaxation, 4 runs (6 atoms): from 8 s (480 k-points, 6 steps) to 14 s (480 k-points, spin-polarised, 8 steps) on 16 vCPUs, summing to 44 s.", "r²SCAN single point, 2 runs (12 atoms, spin-polarised, light settings): 36 s (225 k-points) and 39 s (242 k-points) on 16 vCPUs (Intel Xeon).", "r²SCAN single point with band energies (6 atoms, 648 k-points, bands at 869 k-points): 8 s on 16 vCPUs (Intel Xeon).", "Together these used 83 vCPU-minutes."]}}